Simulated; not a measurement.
{"formula": "Pb5ZrTi4O15", "space_group": "Cmm2", "property": "point defect", "of": {"defect": "F on O's site", "site": ["O", "2b", 0, 0.5, 0.8924]}, "method": {"name": "r²SCAN supercell at one k-point, searched from several starting structures in PBEsol, corrected for its size, and set against HSE06's band edges", "program": "VASP 6.6.1, with our DFT code for the band edges and the permittivity, and pydefect 0.10.1 for the correction"}, "notes": ["Charges from +1 to −1 were calculated, in a supercell of 100 atoms whose images lie 10.4 Å apart. There, at one mean-value k-point, away from Γ, VASP relaxed ten defect structures with PBEsol, and then, with r²SCAN, the best at each charge that the defect held. A relaxation stops, often at its first step in the second functional, once it is predicted to gain under 4 meV more in the first or 8 meV in the second, and that gain is counted. One that runs out of steps may have up to 50 meV left. The size correction (after Kumagai and Oba) uses a static permittivity of 19 to 84 by axis. Of three sites it is on the one that is lowest at a charge of +1, by 0.27 and 0.27 eV in PBEsol. Its other charges were started only there, and on another site its levels may differ. Of the six sites that O has, only three were calculated.", "Only the nearest neighbours are listed, so longer bonds may be left out. In such a compound of Pb and Ti, HSE06's gap may be too wide as well as too narrow, and the levels' depths err with it. The edges' error also passes into the formation energies of charged states, and of those with a shallow or localised carrier.", "The remaining notes are on the crystal's structure and ground state.", "The gap in r²SCAN is typically 20 to 30% too narrow, by our tests."], "caution": "Some of these results are doubtful; see the notes after them.", "structure": {"cell": {"a": 5.526, "b": 27.645, "c": 4.381}, "sites": [["Pb", "2a", 0, 0, 0], ["Pb", "4e", 0, 0.2004, -0.0056], ["Pb", "4e", 0, 0.3974, 0.9962], ["Zr", "2b", 0, 0.5, 0.4433], ["Ti", "4e", 0, 0.1025, 0.4478], ["Ti", "4e", 0, 0.2991, 0.4461], ["O", "2b", 0, 0.5, 0.8924], ["O", "4c", 0.25, 0.25, 0.3507], ["O", "4e", 0, 0.103, 0.8459], ["O", "4e", 0, 0.2997, 0.8443], ["O", "8f", 0.2403, 0.0529, 0.3517], ["O", "8f", 0.2484, 0.3485, 0.3477]], "relaxed_in": "r²SCAN", "starting_structure": "a calculated one from the Materials Project"}, "values": {"host_band_gap_eV": 3.21, "stable_charges": [1, 0], "further_charges_may_be_stable": true, "transition_levels": [{"charges": "+1/0", "above_valence_band_eV": null, "below_conduction_band_eV": null}], "formation_energy_with_fermi_level_at_valence_band_top_eV": {"+1": -1.66, "0": null}, "formation_energy_with_fermi_level_in_mid_gap_eV": -0.05, "growth_for_these_energies": {"favours_the_defect": "most", "chemical_potentials_from_elements_at_0_K_eV": {"F": -3.87, "O": -2.5}, "in_equilibrium_with": ["the phases into which the crystal would decompose, in its place", "elemental Pb", "solid PbO from the Materials Project", "solid Pb₂OF₂ from the Materials Project"]}}, "ground_state": {"method": "r²SCAN", "program": "our DFT code", "energy_above_hull_meV_per_atom": 10, "magnetic_order": "none"}, "notes_on_the_results": {"notes": ["Aligned by the mean electrostatic potential, HSE06's valence-band top lies 0.38 eV below r²SCAN's, and its conduction-band bottom 0.53 eV above r²SCAN's, whose gap is 2.29 eV with the supercell's settings. These values leave out spin–orbit coupling, which narrows the ground state's gap by 0.03 eV. Unless it is said below, a deep level stays put while those edges move, so its depth changes by that edge's shift.", "The level (+1/0) isn't settled: at a charge of 0, the search for a trapped electron found only one that has at most a quarter of its orbital on any one atom, and whose depth this method can't give. It isn't known whether the defect can turn negative.", "At a charge of +1, it has 2 Zr at 2.13 to 2.57 Å, where O had 2 Zr at 1.97 to 2.41 Å.", "These energies put the crystal 10 meV per atom above its competing phases of other formulas, which is within the functional's error, so it is taken as level with them, which narrows the chemical potentials' range or fixes them.", "At a charge of −1 the extra electrons spread widely from each of the search's usual starting structures that settled in PBEsol, whose conduction band lies too low. So three distorted starting structures were relaxed again at a k-point where that band lies 0.21 eV higher. None gave a settled structure with those electrons localised in the gap. A DX centre isn't ruled out.", "These further numbers aren't settled. At a charge of 0 the search for a trapped electron found one that is bound by 0.07 eV, but only 20% of it lies on its leading atom. The distortion that traps the electron costs 0.29 eV, so that its light would peak at 2.85 eV.", "These numbers aren't settled, and are only for information. With the Fermi level at the valence-band top, the formation energy came out at 1.54 eV or less at a charge of 0. A bound isn't a run's energy, but that of the next charge with a weakly bound carrier added.", "F₂ and O₂ are taken as no richer than at 1000 K and 1 bar, and all else is at 0 K. With the Fermi level less than 1.66 eV above the valence-band top its energy is below zero, so it would form until it had pushed the Fermi level back."], "on_the_method": {"known_error": "Twenty donors' levels were 0.15 eV from measured ones on average, but the seven deeper than 0.1 eV were 0.4 off and the worst 1.4; formation energies were 0.5 eV off for Schottky and Frenkel pairs, nearly all in halides, and a like calculation of neutral oxygen vacancies was 0.8 eV off."}}, "run_times": {"this_property": ["Our DFT code, r²SCAN single point (25 atoms, 30 k-points): 22 s on 4 vCPUs (AMD EPYC).", "Our DFT code, HSE06 single point with band energies (25 atoms, 30 k-points, bands at 4 k-points): 4.1 min on 16 vCPUs (AMD EPYC).", "Our DFT code, r²SCAN single point with band energies (25 atoms, 72 k-points, bands at 4 k-points): 44 s on 4 vCPUs (AMD EPYC).", "Our DFT code, r²SCAN DFPT Γ-point phonons, permittivity and Born charges with their ground state (25 atoms, 30 k-points, further k-points of its own for the field's response): 2.4 min on 16 vCPUs (AMD EPYC).", "Our DFT code, r²SCAN DFPT Γ-point phonons with their ground state (25 atoms, 100 k-points): 3.1 min on 16 vCPUs (AMD EPYC).", "pydefect, finite-size charge corrections, 15 runs: 2 to 5 s each on 4 vCPUs, summing to 41 s.", "Its runs, timed or not, include those on the perfect crystal, and any on an element, but not those behind its hull of competing phases."]}}